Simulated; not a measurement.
{"formula": "Mg2PdGa", "space_group": "P2_1/m", "property": "plasma frequency and Fermi velocity", "method": {"name": "r²SCAN", "program": "The DFT code and BoltzTraP2 26.3.1", "known_error": "In our tests on 28 metals, its plasma frequencies missed the measured ones by 13% in the median and were mostly too high, most of all in the magnets Fe and FeSn, at 1.7 and 2.6 times the measured."}, "notes": ["BoltzTraP2 interpolated the bands from 3014 irreducible k-points. The sums over the Fermi surface are at 300 K, without spin–orbit coupling. The plasma frequency is Drude's, unscreened. All electrons are taken to have one mean free path λ, which isn't calculated. Correlations that make electrons heavier are left out."], "caution": "The crystal's structure or ground state is in some doubt; see the notes after the results.", "structure": {"cell": {"a": 5.451, "b": 4.378, "c": 6.22, "beta": 107.67}, "sites": [["Mg", "2e", 0.1395, 0.25, 0.4117], ["Mg", "2e", 0.2174, 0.25, 0.9208], ["Pd", "2e", 0.6158, 0.25, 0.3149], ["Ga", "2e", 0.6479, 0.25, 0.7527]], "relaxed_in": "r²SCAN", "starting_structure": "a calculated one from the Alexandria database"}, "values": {"plasma_frequency_eV": 5.74, "rms_fermi_velocity_1e5_m_per_s": 8.73, "resistivity_times_mean_free_path_1e-16_ohm_m2": 13.8, "lowest_plasma_frequency_eV": 4.88, "highest_plasma_frequency_eV": 6.9, "resistivity_times_mean_free_path_along_best_axis_1e-16_ohm_m2": 9.73, "resistivity_times_mean_free_path_along_worst_axis_1e-16_ohm_m2": 19.0}, "ground_state": {"method": "r²SCAN", "program": "dft", "energy_above_hull_meV_per_atom": 35, "magnetic_order": "none"}, "notes_on_the_results": {"notes": ["The plasma frequency is 6.90 eV along b, 5.25 at 7° from the normal to the ab plane and 4.88 at 7° from a, with a root mean square of 5.74. On their own k-mesh, these sums have 0.29 states per eV and atom at the Fermi level.", "The resistivity times λ is 9.73 × 10⁻¹⁶ Ω m² along b, 16.1 at 8° from the normal to the ab plane and 19.0 at 8° from a, with a harmonic mean of 13.8.", "The remaining notes are on the crystal's structure and ground state.", "The crystal lies 35 meV per atom above another structure of this formula, one from OQMD in space group P6_3/mmc."]}, "run_times": {"this_property": ["r²SCAN single point with band energies, 8 runs (8 atoms, 300 k-points): from 4 s (bands at 151 k-points) to 39 s (bands at 1,507 k-points) on 16 vCPUs, summing to 2.1 min.", "BoltzTraP2, band interpolation and Boltzmann transport, 4 runs (8 atoms, 6 bands): from 14 s (151 irreducible k-points) to 65 s (3,014 irreducible k-points) on 4 vCPUs (AMD EPYC), summing to 1.9 min.", "Together these used 41 vCPU-minutes."]}}